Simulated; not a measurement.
{"formula": "WO3", "space_group": "P4/nmm", "property": "pair of antisites", "of": {"defect": "O and W on each other's sites", "charge": 0}, "method": {"name": "r²SCAN supercell, relaxed in a fixed cell", "program": "dft", "known_error": "It wasn't checked against measurement; in seven tests a larger cell changed it by up to 0.34 eV, and may change it by more where the two atoms aren't neighbours or leave their sites."}, "notes": ["Only the neutral defect was calculated, though in a crystal with a gap a charged one may cost less.", "An element's sites are numbered in the order in which the structure lists them.", "The values leave out spin–orbit coupling.", "The remaining notes are on the crystal's structure and ground state.", "A real form can lie above another if it is made at high pressure or temperature. DFT can also misrank two forms, as r²SCAN puts rutile above anatase, and hcp Co above bcc."], "caution": "The crystal's structure or ground state is in some doubt; see the notes after the results.", "structure": {"origin_choice": 2, "cell": {"a": 5.3, "c": 3.97}, "sites": [["W", "2c", 0.25, 0.25, 0.0702], ["O", "2c", 0.25, 0.25, 0.5083], ["O", "4d", 0, 0, 0]], "relaxed_in": "r²SCAN", "starting_structure": "a calculated one from the Materials Project"}, "values": {"energy_to_exchange_two_nearby_atoms_eV": null}, "ground_state": {"method": "r²SCAN", "program": "dft", "energy_above_hull_meV_per_atom": 10, "magnetic_order": "none"}, "notes_on_the_results": {"notes": ["Its energy isn't settled. Of the 9 atoms over 5.1 Å away, it moves 1 by more than the 0.5 Å that is allowed. The largest such move is O's 0.90 Å, so the supercell may be too small for it, or the crystal unstable. The crystal itself has a lower form, into which the defect lets it relax. With both atoms back on their own sites, the supercell of 64 atoms relaxes to 6 meV per atom under the crystal, or 0.37 eV in all. There O has moved furthest, by 0.25 Å, and to within 0.1 Å the space group is P2_1. The electrons or holes that it frees crowd the bands of so small a supercell, which can make its energy far too high. In a supercell of 64 atoms that repeats every 10.6 Å, the calculation gave 11.88 eV for the exchange of O2–W (4.20 Å). That is after 2.60 eV was taken off, by an estimate, for electrons or holes that crowd the bands. The swap is set against the supercell relaxed without it, which lies 0.37 eV under the undistorted crystal. A lone swap's energy in this crystal may be very different, so nothing here counts as a value. A learned potential (PET-OMat) finds the crystal itself ready to distort, as DFT does, so DFT started from the undistorted crystal. Other minima weren't looked for, and one may be lower.", "The remaining notes are on the crystal's structure and ground state.", "The crystal lies 10 meV per atom above another structure of this formula, a measured one (COD 2106293) in space group P-1.", "At its size, the gap in r²SCAN is typically 20 to 40% too narrow, by our tests, and can be under half the real one."]}, "run_times": {"this_property": ["The learned potential PET-OMat, relaxations of a supercell with an antisite pair, 2 runs (64 atoms): 44 s (2 defect positions) and 1.8 min (4 defect positions) on 16 vCPUs.", "r²SCAN relaxation in a fixed cell, 9 runs (64 atoms, 16 k-points): from 57 s (13 steps) to 4.2 min (spin-polarised, 13 steps) on 16 vCPUs (AMD EPYC), summing to 22 min.", "r²SCAN single point, 13 runs (64 atoms): from 25 s (16 k-points, spin-polarised) to 2.6 min (75 k-points) on 16 vCPUs (AMD EPYC), summing to 13 min.", "r²SCAN single point, 2 runs (8 atoms): 4 s (128 k-points) and 7 s (600 k-points) on 4 vCPUs (AMD EPYC).", "Together these used 10 vCPU-hours.", "Its runs, timed or not, include those on the perfect crystal."]}}